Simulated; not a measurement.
{"formula": "PtAg3Au4", "space_group": "I4/mmm", "property": "electric field gradients and quadrupole couplings", "method": {"name": "r²SCAN", "program": "dft", "known_error": "These runs use's own PAW data, which differ from the ground state's."}, "notes": ["The gradients are for atoms at rest. Vzz is the tensor's principal value of largest size. A coupling is the size of eQVzz/h, for the isotope's tabulated quadrupole moment Q (Stone, IAEA, INDC(NDS)-0833, 2021). A site's number counts its element's sites in the structure's order.", "Spin–orbit coupling is left out, which can move the gradients at and beside Pt and Au. In our tests it moved some heavy elements' by next to nothing, and Bi's in Bi₂Se₃ by over half.", "We haven't compared a gradient at Pt with measurement, so the known error doesn't cover it."], "caution": "Some of these results are doubtful; see the notes after them.", "structure": {"cell": {"a": 4.126, "c": 16.054}, "sites": [["Pt", "2a", 0, 0, 0], ["Ag", "2b", 0, 0, 0.5], ["Ag", "4e", 0, 0, 0.2493], ["Au", "8g", 0, 0.5, 0.1232]], "relaxed_in": "r²SCAN", "starting_structure": "a calculated one from the Alexandria database"}, "values": {"sites": {"Pt": {"Vzz_1e21_V_per_m2": -2.9, "asymmetry": 0.0}, "Ag1": {"Vzz_1e21_V_per_m2": 2.41, "asymmetry": 0.0}, "Ag2": {"Vzz_1e21_V_per_m2": -1.88, "asymmetry": 0.0}, "Au": {"Vzz_1e21_V_per_m2": -5.9, "asymmetry": 0.33, "Vzz_axis": "at right angles to c", "isotope": "197Au", "quadrupole_coupling_size_MHz": 78.0, "highest_NQR_line_MHz": 39.7}}}, "ground_state": {"method": "r²SCAN", "program": "dft", "energy_above_hull_meV_per_atom": 18, "magnetic_order": "none"}, "notes_on_the_results": {"notes": ["By Löwdin's projections in the DFT code, Au's d orbitals hold 9.78 electrons, and dxy + dx²−y² − (dxz + dyz)/2 − dz² is +0.01, with z along the axis of Vzz. These counts move charge from anions to cations, so they compare only between sites with like neighbours, and to about 0.03 electron. A positive imbalance makes Vzz more positive, but uneven p orbitals, which aren't counted, often outweigh it.", "The gradient at Pt is what is left of large parts that cancel.", "The gradient at Au is less sure than the known error says. Those of linear gold(I) were 11 to 38% too small, and those of square-planar gold(III) up to 1.9 mm/s off, most of all where the measured one is near zero.", "At Pt, Ag1 and Ag2, a coarser mesh of k-points may change the gradient by up to a quarter, or by 0.04 × 10²¹ V/m² where it is small."]}, "run_times": {"this_property": ["r²SCAN single point with electric field gradients (8 atoms, 3,087 k-points): 1.7 min on 4 vCPUs (Intel Xeon).", "r²SCAN single point with electric field gradients on a coarser k-mesh as a check (8 atoms, 1,600 k-points): 38 s on 4 vCPUs (Intel Xeon).", "r²SCAN single point (8 atoms, 675 k-points): 19 s on 4 vCPUs (AMD EPYC).", "Together these used 11 vCPU-minutes."]}}